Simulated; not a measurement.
{"formula": "Ti2Ru3Sn", "space_group": "P4/mmm", "property": "Mössbauer parameters", "of": {"nucleus": "99Ru"}, "method": {"name": "r²SCAN", "program": "dft", "known_error": "In our tests its isomer shifts missed 11 measured ones by 0.06 mm/s on average, of a range of 1.9."}, "notes": ["The parameters are for atoms at rest. Velocities are for the γ ray of 89.4 keV. The coupling is eQVzz, for the excited level's tabulated quadrupole moment Q of +231 mb (Stone, IAEA, INDC(NDS)-0833, 2021). A site's number counts its element's sites in the structure's order.", "The isomer shift is against Ru metal, from the density at the nucleus by a straight line that is fitted to the measured shifts of 11 sites. Four of those are complex ions, which we calculated in salts of our own choice. We haven't compared this nucleus's calculated couplings with measured ones.", "Spin–orbit coupling is left out, which can move the gradients at and beside Sn. In our tests it moved some heavy elements' by next to nothing, and Bi's in Bi₂Se₃ by over half."], "structure": {"cell": {"a": 3.117, "c": 9.293}, "sites": [["Ti", "2g", 0, 0, 0.1639], ["Ru", "1c", 0.5, 0.5, 0], ["Ru", "2h", 0.5, 0.5, 0.3227], ["Sn", "1b", 0, 0, 0.5]], "relaxed_in": "r²SCAN", "starting_structure": "a calculated one from the Alexandria database"}, "values": {"sites": {"Ru1": {"isomer_shift_mm_per_s": -0.01, "quadrupole_coupling_mm_per_s": -0.12, "Vzz_1e21_V_per_m2": -1.59, "asymmetry": 0, "Vzz_axis": "along c (towards a neighbouring Ru)"}, "Ru2": {"isomer_shift_mm_per_s": -0.37, "quadrupole_coupling_mm_per_s": -0.24, "Vzz_1e21_V_per_m2": -3.12, "asymmetry": 0, "Vzz_axis": "along c"}}, "mean_isomer_shift_mm_per_s": -0.25}, "ground_state": {"method": "r²SCAN", "program": "dft", "energy_above_hull_meV_per_atom": 91, "magnetic_order": "none"}, "notes_on_the_results": {"notes": ["By Löwdin's projections, Ru1's d orbitals hold 7.39 electrons, and dxy + dx²−y² − (dxz + dyz)/2 − dz² is +0.02, with z along the axis of Vzz; Ru2's d orbitals hold 7.57 electrons, and dxy + dx²−y² − (dxz + dyz)/2 − dz² is −0.06, with z along the axis of Vzz. These counts move charge from anions to cations, so they compare only between sites with like neighbours, and to about 0.03 electron. A positive imbalance makes Vzz more positive, but uneven p orbitals, which aren't counted, often outweigh it."]}, "run_times": {"this_property": ["r²SCAN single point with electric field gradients (6 atoms, 4,332 k-points): 18 s on 16 vCPUs (Intel Xeon).", "r²SCAN single point with electric field gradients (6 atoms, 2,000 k-points): 28 s on 4 vCPUs (Intel Xeon).", "r²SCAN single point (6 atoms, 968 k-points): 24 s on 4 vCPUs (Intel Xeon).", "Together these used 8.3 vCPU-minutes."]}}